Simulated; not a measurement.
{"formula": "FeMoN2", "space_group": "P6_3/mmc", "property": "plasma frequency and Fermi velocity", "method": {"name": "r²SCAN", "program": "The DFT code and BoltzTraP2 26.3.1", "known_error": "In our tests on 28 metals, its plasma frequencies missed the measured ones by 13% in the median and were mostly too high, most of all in the magnets Fe and FeSn, at 1.7 and 2.6 times the measured."}, "notes": ["BoltzTraP2 interpolated the bands from 1908 irreducible k-points. The sums over the Fermi surface are at 300 K, without spin–orbit coupling, averaged over magnetic domains. The plasma frequency is Drude's, unscreened. All electrons are taken to have one mean free path λ, which isn't calculated. Correlations that make electrons heavier are left out.", "These are the figures of the magnetic order that is given, and can change much with that order.", "The remaining notes are on the crystal's structure and ground state.", "r²SCAN can give a metal moments that are too large, or that the real one lacks, and can choose the wrong order."], "caution": "The crystal's structure or ground state is in some doubt; see the notes after the results.", "structure": {"cell": {"a": 2.866, "c": 10.939}, "sites": [["Fe", "2a", 0, 0, 0], ["Mo", "2b", 0, 0, 0.25], ["N", "4f", "1/3", "2/3", 0.1304]], "relaxed_in": "r²SCAN", "starting_structure": "a calculated one from the Open Quantum Materials Database"}, "values": {"plasma_frequency_eV": 2.35, "rms_fermi_velocity_1e5_m_per_s": 3.22, "resistivity_times_mean_free_path_1e-16_ohm_m2": 30.7, "lowest_plasma_frequency_eV": 0.68, "highest_plasma_frequency_eV": 2.84, "resistivity_times_mean_free_path_along_best_axis_1e-16_ohm_m2": 21.1, "resistivity_times_mean_free_path_along_worst_axis_1e-16_ohm_m2": 316}, "ground_state": {"method": "r²SCAN", "program": "dft", "energy_above_hull_meV_per_atom": 0, "magnetic_order": "antiferromagnetic", "kind_of_order_is_decided_in_this_method": null}, "notes_on_the_results": {"notes": ["The plasma frequency is 2.84 eV in the ab plane and 0.68 along c, with a root mean square of 2.35. On their own k-mesh, these sums have 0.20 states per eV and atom at the Fermi level.", "The resistivity times λ is 21.1 × 10⁻¹⁶ Ω m² in the ab plane and 316 along c, with a harmonic mean of 30.7.", "The remaining notes are on the crystal's structure and ground state.", "In its magnetic order, a distortion strains the crystal by up to 0.3% and shifts atoms by up to 0.01 Å, which is averaged out in the structure that is given.", "The search for the ground state has two passes, and its times and messages cover both. That descent is used where it ends clearly lower. The competing phases had no such descent, so a magnetic one may have a lower state too, which would raise the crystal against it.", "The filling of the orbitals can lower the symmetry, and so split sites and k-points that would be equivalent. The space group, polarity and names of k-points here are those of the structure with any slight distortion averaged out. To within 0.01 Å, the relaxed atoms themselves have the space group Cmcm."]}, "run_times": {"this_property": ["r²SCAN single point with band energies, 6 runs (8 atoms, 1,296 k-points, spin-polarised): from 50 s (bands at 320 k-points) to 1.9 min (bands at 783 k-points) on 4 vCPUs (Intel Xeon), summing to 7.8 min.", "BoltzTraP2, band interpolation and Boltzmann transport, 3 runs (8 atoms, 8 bands): from 7 s (282 irreducible k-points) to 26 s (1,908 irreducible k-points) on 4 vCPUs (AMD EPYC), summing to 40 s.", "Together these used 34 vCPU-minutes."]}}